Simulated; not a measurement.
{"formula": "Ba3Cu2P4", "space_group": "C2/m", "property": "relaxed structure and formation energy", "method": {"name": "r²SCAN", "program": "dft", "known_error": "On compounds other than oxides and halides in our tests, it missed measured formation enthalpies by 0.06 eV per atom and volumes by 1.6% on average. Its competing phases and elements may have used any of our builds. Put on one zero, their energies agreed within 0.13 meV per atom in nine of ten, but about one magnetic run in fifty ended in another state."}, "notes": ["A learned potential took the relaxation's first steps, and DFT finished it. No distortion of lower symmetry was looked for, except any that an order of spins or orbitals brings, so the crystal may be unstable against one.", "The hull is built from a list of measured and predicted phases of these elements, in the same method. Most of those were relaxed by a learned potential and then loosely by DFT, which in a few left the potential's cell as it was.", "In our tests the cohesive energies of 22 transition metals missed by 0.4 eV per atom on average, and a compound carries its elements' errors in proportion.", "The states at the Fermi level are averaged over about 0.1 eV.", "A label such as Ba1 counts that element's sites, in the structure's order.", "The formation energy is relative to bcc Ba, fcc Cu and black P (measured enthalpies usually start from red P or else from white P, which lies higher).", "Our list of phases has no other structure of this formula, so none was compared."], "structure": {"cell": {"a": 11.794, "b": 4.197, "c": 8.391, "beta": 90.69}, "sites": [["Ba", "2a", 0, 0, 0], ["Ba", "4i", 0.338, 0, 0.3294], ["Cu", "4i", 0.388, 0, 0.7203], ["P", "4i", 0.0603, 0, 0.3869], ["P", "4i", 0.279, 0, 0.947]], "relaxed_in": "r²SCAN", "before_relaxation": {"source": "a calculated one from the Alexandria database", "space_group": "C2/m", "cell": {"a": 11.9, "b": 4.19, "c": 8.461, "beta": 90.7}, "sites": [["Ba", "2a", 0, 0, 0], ["Ba", "4i", 0.3372, 0, 0.3301], ["Cu", "4i", 0.389, 0, 0.7193], ["P", "4i", 0.059, 0, 0.3877], ["P", "4i", 0.2803, 0, 0.9457]]}}, "values": {"formation_energy_eV_per_atom": -0.857, "energy_above_hull_meV_per_atom": 81, "cohesive_energy_eV_per_atom": 3.91, "band_gap_eV": 0.0, "states_at_fermi_level_per_eV_per_atom": 0.38, "unenhanced_sommerfeld_coefficient_mJ_per_K2_per_mol_of_atoms": 0.91, "density_g_per_cm3": 5.3, "volume_Å3_per_atom": 23.07, "magnetic_order": "none", "dimensions_of_bonding": 3, "is_polar": false, "nearest_neighbours_Å": {"Cu–P": 2.31, "Ba–Cu": 3.26, "Ba–P": 3.28}, "neighbours": {"Ba1": "8 P (2 at 3.32, 2 at 3.33 and 4 at 3.37 Å), 4 Cu at 3.40 Å and 4 Ba at 3.98 Å", "Ba2": "4 Cu (1 at 3.26, 1 at 3.33 and 2 at 3.41 Å), 8 P at 3.28 to 3.41 Å and 2 Ba at 3.98 Å", "Cu": "3 P (1 at 2.31 and 2 at 2.37 Å) and 6 Ba at 3.26 to 3.41 Å [CuP₃ trigonal plane]", "P1": "2 Cu at 2.37 Å, 1 P at 2.39 Å and 6 Ba (2 at 3.32, 2 at 3.38 and 2 at 3.39 Å)", "P2": "1 Cu at 2.31 Å, 2 P at 2.38 Å and 6 Ba at 3.28 to 3.41 Å"}, "lowest_mixture_of_other_formulas": [{"formula": "BaCuP", "space_group": "P6_3/mmc", "share_of_atoms": 0.381, "formation_energy_eV_per_atom": -0.886, "structure_is_from": "the Materials Project"}, {"formula": "Ba3P4", "space_group": "Fdd2", "share_of_atoms": 0.333, "formation_energy_eV_per_atom": -1.173, "structure_is_from": "the Materials Project"}, {"formula": "Ba2Cu3P4", "space_group": "Ibam", "share_of_atoms": 0.286, "formation_energy_eV_per_atom": -0.73, "structure_is_from": "the Materials Project"}], "energy_above_that_mixture_meV_per_atom": 81}, "notes_on_the_results": {"notes": ["Through its 8 P, Ba1 shares faces with 6 Ba, edges with 6 Ba and 4 Cu, and corners with 8 Ba and 2 Cu. Through its 8 P, Ba2 shares faces with 6 Ba, edges with 6 Ba and 4 Cu, and corners with 8 Ba and 5 Cu. Through its 3 P, Cu shares edges with 6 Ba, and corners with 6 Ba and 2 Cu (Cu–P–Cu 125°).", "No lower state came from starting with parallel or opposed spins."]}, "run_times": {"relaxation_and_ground_state": ["The learned potential PET-MAD, first guess at the structure, which DFT may not use (9 atoms): 21 s on 4 vCPUs (AMD EPYC).", "r²SCAN single point, 7 runs (9 atoms): from 9 s (144 k-points, light settings) to 25 s (144 k-points, spin-polarised, light settings) on 4 vCPUs (AMD EPYC), summing to 1.9 min.", "r²SCAN single point, 5 runs: from 11 s (9 atoms, 432 k-points) to 22 s (18 atoms, 96 k-points, spin-polarised, light settings) on 16 vCPUs (AMD EPYC), summing to 75 s.", "r²SCAN relaxation (9 atoms, 200 k-points, 6 steps): 13 s on 16 vCPUs (AMD EPYC).", "r²SCAN single point with band energies (9 atoms, 240 k-points, bands at 282 k-points): 17 s on 16 vCPUs (AMD EPYC).", "Together these used 37 vCPU-minutes."]}}